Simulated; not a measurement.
{"formula": "Sr4In5Ge2", "space_group": "P2/m", "property": "plasma frequency and Fermi velocity", "method": {"name": "r²SCAN", "program": "The DFT code and BoltzTraP2 26.3.1", "known_error": "In our tests on 28 metals, its plasma frequencies missed the measured ones by 13% in the median and were mostly too high, most of all in the magnets Fe and FeSn, at 1.7 and 2.6 times the measured."}, "notes": ["BoltzTraP2 interpolated the bands from 3456 irreducible k-points. The sums over the Fermi surface are at 300 K, without spin–orbit coupling. The plasma frequency is Drude's, unscreened. All electrons are taken to have one mean free path λ, which isn't calculated. Correlations that make electrons heavier are left out."], "structure": {"cell": {"a": 7.661, "b": 5.005, "c": 8.819, "beta": 87.83}, "sites": [["Sr", "2m", 0.2545, 0, 0.6146], ["Sr", "2m", 0.2858, 0, 0.1468], ["In", "1b", 0, 0.5, 0], ["In", "2n", 0.0744, 0.5, 0.3477], ["In", "2n", 0.3693, 0.5, 0.8853], ["Ge", "2n", 0.4326, 0.5, 0.3743]], "relaxed_in": "r²SCAN", "starting_structure": "a calculated one from the Alexandria database"}, "values": {"plasma_frequency_eV": 3.27, "rms_fermi_velocity_1e5_m_per_s": 5.28, "resistivity_times_mean_free_path_1e-16_ohm_m2": 27.0, "lowest_plasma_frequency_eV": 2.85, "highest_plasma_frequency_eV": 3.68, "resistivity_times_mean_free_path_along_best_axis_1e-16_ohm_m2": 23.0, "resistivity_times_mean_free_path_along_worst_axis_1e-16_ohm_m2": 29.9}, "ground_state": {"method": "r²SCAN", "program": "dft", "energy_above_hull_meV_per_atom": 116, "magnetic_order": "none"}, "notes_on_the_results": {"notes": ["The plasma frequency is 3.68 eV at 2° from c, 3.22 at 2° from the normal to the bc plane and 2.85 along b, with a root mean square of 3.27. On their own k-mesh, these sums have 0.45 states per eV and atom at the Fermi level.", "The resistivity times λ is 23.0 × 10⁻¹⁶ Ω m² at 18° from [10−1], 29.3 along b and 29.9 at 22° from a, with a harmonic mean of 27.0."]}, "run_times": {"this_property": ["r²SCAN single point with band energies, 10 runs (11 atoms, 144 k-points): from 8 s (bands at 70 k-points) to 79 s (bands at 1,728 k-points) on 16 vCPUs, summing to 5.2 min.", "BoltzTraP2, band interpolation and Boltzmann transport, 4 runs (11 atoms, 7 bands): from 3 s (70 irreducible k-points) to 10 s (1,264 irreducible k-points) on 4 vCPUs (Intel Xeon), summing to 26 s.", "BoltzTraP2, band interpolation and Boltzmann transport (11 atoms, 7 bands, 3,456 irreducible k-points): 39 s on 32 vCPUs (AMD EPYC).", "Together these used 1.8 vCPU-hours."]}}